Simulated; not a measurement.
{"title": "CH₃* + H* → CH₄(g), at the two atoms of one dimer (Si–CH₃ and Ge–H) on otherwise H-covered Si(001)-2×1", "sort": "recombinative desorption", "process": "epitaxy on Si from the vapour, or its doping, pretreatment or contamination", "equation": "CH₃* + H* → CH₄(g)", "surface": "H-covered Si(001)-2×1: rows of dimers, eight to a cell. Each dangling bond bears H, except at the reacting site. The site is the two atoms of one dimer (Si and Ge), of which the first bears CH₃ and the second H. In the equation, * marks a group on the surface.", "series": [{"series": "recombinative desorption, as the reaction changes (crystal: Si; face: (001)-2×1; cover of the other sites: H; site: the two atoms of one dimer; site's atoms: Si and Ge)", "what_changes": "the reaction", "here": "CH₃* + H* → CH₄(g), at the two atoms of one dimer (Si–CH₃ and Ge–H)"}, {"series": "recombinative desorption, as the site's atoms change (reaction: CH₃* + H* → CH₄(g); crystal: Si; face: (001)-2×1; cover of the other sites: H; site: the two atoms of one dimer)", "what_changes": "the site's atoms", "here": "at the two atoms of one dimer (Si–CH₃ and Ge–H)"}, {"series": "recombinative desorption, as the cover of the other sites changes (reaction: CH₃* + H* → CH₄(g); crystal: Si; face: (001)-2×1; at the two atoms of one dimer (Si–CH₃ and Ge–H))", "what_changes": "the cover of the other sites", "here": "H"}, {"series": "recombinative desorption, as the face changes (reaction: CH₃* + H* → CH₄(g); crystal: Si; cover of the other sites: H; site's atoms: Si and Ge)", "what_changes": "the face", "here": "(001)-2×1, at the two atoms of one dimer (Si–CH₃ and Ge–H)"}, {"series": "recombinative desorption, as the site changes (reaction: CH₃* + H* → CH₄(g); crystal: Si; face: (001)-2×1; cover of the other sites: H; site's atoms: Si and Ge)", "what_changes": "the site", "here": "at the two atoms of one dimer (Si–CH₃ and Ge–H)"}], "method": {"slab": "The slab has 7 atomic layers, and was built at the bulk's r²SCAN+rVV10 lattice constants. Its lowest two layers are held, as is the underside's ending of H. The top's reconstruction and cover were chosen, and weren't tested against others. For this record DFT relaxed all but the 64 held atoms of the slab's 163 (GeSi₁₁₁CH₅₀), in a periodic cell of 15.37 by 15.37 Å at 90° (2.36 nm²) that is 25 Å high.", "dft": "Plane-wave PAW DFT in our DFT code, with a cutoff of 510 eV (around which the plane waves fade out), the single k-point (0.25, 0.25), Gaussian smearing of 0.02 eV and a dipole correction. Each gas is one molecule in a box, at the same cutoff. Structures were converged on r²SCAN+rVV10's own forces, to 0.03 eV/Å unless a doubt says otherwise, by our optimiser, in which a learned potential only chooses the next point. Each energy is then a single point with a search for lower electronic states, magnetic ones included. The values in HSE06-D3(BJ), rev-vdW-DF2, RPBE and ωB97M-V are such single points on r²SCAN+rVV10's structures, and not those methods' own minima or saddles. RPBE has no dispersion term, so can put a state that dispersion binds, as it does a large adsorbed molecule, far too high.", "search": "Paths were searched with the potential PET-MAD (PET-MAD-S 1.6, learned from r²SCAN without spin), with D3(BJ) added. From 2 choices of reacting atoms it relaxed 245 poses with the bonds half made, tried to climb from 5 of them to saddles, and drove the bonds from 52 other starts, and found 1 path. One of the lowest paths was then tried in DFT. Each saddle has a negative curvature in DFT, and was followed down on both sides. A lower path, or another reaction altogether, may exist.", "clusters": "A value “on a cluster” is the slab's in ωB97M-V, plus the named method's less ωB97M-V's on CH16GeSi8, which is cut from each structure around the reacting atoms, with H on its 12 cut bonds. A gas is its own cluster. Those runs are our DFT code's, all-electron and scalar-relativistic, with the functionals in x2c-TZVPPall with added diffuse functions, and with no counterpoise correction. CCSD(T) is on restricted Hartree–Fock orbitals, with a frozen core and frozen natural orbitals, in x2c-TZVPPall, and MP2 adds the step to x2c-QZVPPall with diffuse functions, without extrapolating. Whatever the cluster leaves out, such as most of a molecule's binding by dispersion, stays the hybrid's. As a test of the cut, the change from r²SCAN+rVV10 to ωB97M-V in the barrier differs by 0.03 eV between cluster and slab, or 1% of that value.", "zero_point_terms": "They are harmonic, from the vibrations of 11 atoms at and around the reacting bonds, with all the others held. Each is for r²SCAN+rVV10's own states, and needn't suit a method whose value is between others."}, "known_errors": ["This sort of step missed our check against measurements. Against 6 measured barriers to the desorption of H₂ from Si, Ge and diamond, and of HCl and HBr from Ge, with zero-point terms added and the lowest of our mechanisms for each, r²SCAN+rVV10 was off by 0.33 eV on average (15% of their mean size), and too high in 4. On the same structures the error was 0.34 eV (15%) in HSE06-D3(BJ), 0.43 eV (19%) in rev-vdW-DF2, 0.49 eV (21%) in RPBE. Of 8 differences over 0.3 eV between those cases, r²SCAN+rVV10 had the right sign in 8, and was off by 0.63 eV (39%) on average. Most of the references rest on desorption peaks with an assumed prefactor, and are uncertain by about 15%. The largest misses, on diamond, are each for one mechanism. ", "In 94 random steps of this kind, a second search with two to four times the tries found a path more than 0.1 eV lower, or one with no barrier, in 6, where barriers averaged 1.0 eV. Six slower ones hadn't ended, and neither search can find a mechanism that wasn't among its routes.", "On our structures, mostly of non-metals, VASP's single points repeated 133 of r²SCAN+rVV10's barriers to 0.008 eV on average (1% of their mean size), and 159 reaction energies to 0.012 eV (1%). A finer k-mesh moved such values by under 0.01 eV on average (under 1%), and by 0.17 eV at most.", "Energies are electronic ones, extrapolated to no smearing, with no zero-point, thermal or entropy terms and no spin–orbit coupling. They hold for this slab and coverage, and the slab's size wasn't varied for this case."], "doubts": ["Some of these results are doubtful; see the notes after them."], "reacting_bonds": {"site_and_mechanism": "the two groups join and leave", "bonds_to_form": ["C160–H159"], "bonds_to_break": ["Si11–C160", "Ge12–H159"], "pairs_that_the_search_drew_together": ["Si11–H159"]}, "outcome": "One saddle was found on the path.", "values": [{"quantity": "barrier", "definition": "The energy of the saddle less that of the surface before the step. The path itself starts 0.91 eV above the latter, and no barrier between those two was calculated.", "eV": {"r²SCAN+rVV10": 2.56, "CCSD(T) on a cluster": 2.83, "HSE06-D3(BJ)": 2.57, "rev-vdW-DF2": 2.36, "RPBE": 2.39, "ωB97M-V": 2.86}, "agreement": "The slab's 4 methods with dispersion span 0.50 eV, or 20% of r²SCAN+rVV10's value.", "zero_point_term_to_add_eV": {"r²SCAN+rVV10": -0.08}}, {"quantity": "reverse barrier", "definition": "The energy of the saddle less that of the path's end.", "eV": {"r²SCAN+rVV10": 1.1, "CCSD(T) on a cluster": 1.32, "HSE06-D3(BJ)": 1.17, "rev-vdW-DF2": 1.18, "RPBE": 1.29, "ωB97M-V": 1.31}, "agreement": "The slab's 4 methods with dispersion span 0.21 eV, or 19% of r²SCAN+rVV10's value.", "zero_point_term_to_add_eV": {"r²SCAN+rVV10": -0.11}}, {"quantity": "reaction energy", "definition": "The energy of the products apart less that of the surface before the step. It's negative where the step releases energy. The surface after is the lowest of 3 relaxed forms.", "eV": {"r²SCAN+rVV10": 1.62, "CCSD(T) on a cluster": 1.69, "HSE06-D3(BJ)": 1.61, "rev-vdW-DF2": 1.34, "RPBE": 1.0, "ωB97M-V": 1.77}, "agreement": "The slab's 4 methods with dispersion agree on the sign, and span 0.43 eV, or 27% of r²SCAN+rVV10's value. RPBE, without dispersion, has the same sign as r²SCAN+rVV10.", "zero_point_term_to_add_eV": {"r²SCAN+rVV10": 0.0}}, {"quantity": "reaction energy before anything leaves", "definition": "The energy of the path's end less that of the surface before the step.", "eV": {"r²SCAN+rVV10": 1.46, "CCSD(T) on a cluster": 1.51, "HSE06-D3(BJ)": 1.4, "rev-vdW-DF2": 1.18, "RPBE": 1.09, "ωB97M-V": 1.55}, "agreement": "The slab's 4 methods with dispersion agree on the sign, and span 0.37 eV, or 25% of r²SCAN+rVV10's value. RPBE, without dispersion, has the same sign as r²SCAN+rVV10.", "zero_point_term_to_add_eV": {"r²SCAN+rVV10": 0.04}}, {"quantity": "desorption energy of what leaves", "definition": "The energy of the products apart less that of the path's end. It includes the surface's relaxation afterwards, and no barrier to it was searched for.", "eV": {"r²SCAN+rVV10": 0.16, "CCSD(T) on a cluster": 0.18, "HSE06-D3(BJ)": 0.21, "rev-vdW-DF2": 0.17, "RPBE": -0.1, "ωB97M-V": 0.22}, "agreement": "The slab's 4 methods with dispersion agree on the sign, and span 0.06 eV, or 38% of r²SCAN+rVV10's value. RPBE, without dispersion, has the opposite sign to r²SCAN+rVV10.", "zero_point_term_to_add_eV": {"r²SCAN+rVV10": -0.03}}], "rate_constants": {"about": "log₁₀ of rates in s⁻¹ over one saddle at one site, by harmonic transition-state theory. Each takes its method's energies, and r²SCAN+rVV10's quantum vibrations of the atoms that the zero-point terms cover, with those under 50 cm⁻¹ raised to that. The spread is that of the methods with dispersion. It isn't the whole error, since tunnelling, other paths, anharmonic motion and the other atoms' entropy are left out. None is given where a barrier is too low for the theory, or from a molecule that the method binds by under 3kT. They haven't been checked against measurements, and aren't rates of growth or etching.", "tables": [{"of": "From the surface before the step over the saddle.", "rates": [{"celsius": 400, "log10_per_second": {"r²SCAN+rVV10": -5.3, "CCSD(T) on a cluster": -7.3, "HSE06-D3(BJ)": -5.4, "rev-vdW-DF2": -3.8, "RPBE": -4.0, "ωB97M-V": -7.6}, "spread_in_decades": 3.8}, {"celsius": 600, "log10_per_second": {"r²SCAN+rVV10": -1.0, "CCSD(T) on a cluster": -2.5, "HSE06-D3(BJ)": -1.1, "rev-vdW-DF2": 0.2, "RPBE": 0.0, "ωB97M-V": -2.7}, "spread_in_decades": 2.9}, {"celsius": 800, "log10_per_second": {"r²SCAN+rVV10": 1.7, "CCSD(T) on a cluster": 0.5, "HSE06-D3(BJ)": 1.7, "rev-vdW-DF2": 2.7, "RPBE": 2.5, "ωB97M-V": 0.3}, "spread_in_decades": 2.4}, {"celsius": 1000, "log10_per_second": {"r²SCAN+rVV10": 3.6, "CCSD(T) on a cluster": 2.5, "HSE06-D3(BJ)": 3.6, "rev-vdW-DF2": 4.4, "RPBE": 4.3, "ωB97M-V": 2.4}, "spread_in_decades": 2.0}]}, {"of": "Backwards from the path's end over the saddle. The molecule can desorb instead, so this doesn't rank gases by how readily they react.", "rates": [{"celsius": 400, "log10_per_second": {"r²SCAN+rVV10": null, "CCSD(T) on a cluster": null, "HSE06-D3(BJ)": 2.9, "rev-vdW-DF2": null, "RPBE": null, "ωB97M-V": 1.9}}]}]}, "notes": ["HSE06-D3(BJ)'s values are less sure, since the program warned of the path's end and the surface after the step (dispersion reference change)."], "states": {"about": "All of these are r²SCAN+rVV10's, unless a key names another method. An atom's number is its place in the cell, and a bonded neighbour is any atom within about 1.3 times the sum of the covalent radii, which at a saddle can be a mere contact. Energies count from the surface before the step, with any arriving gas far away. An imaginary wavenumber is from DFT's curvature along a direction that the optimiser's model gave, so its size is a lower limit. Stiff vibrations are the harmonic ones above 1300 cm⁻¹, of the atoms around the reacting bonds alone. Bader's charges are left out where their basins were doubtful, and on a slab with covalent bonds between like atoms, where their signs can mislead. Löwdin's are on another scale, and are too positive by the electrons that their orbitals miss, as their mean shows. A slab's gap and edges are those of the whole thin slab at its k-points, surface states and underside included, so they aren't the material's own. Those points omit Γ, so they can overstate even the slab's gap, and serve only to compare states. Where a molecule has no bound empty level, its LUMO is a state of its box. The dipole is the whole cell's, and is positive where its positive end is on top.", "in_order": [{"state": "the surface before the step", "is": "a minimum", "energy_eV": 0.0, "lengths_Å": {"C160–H159": 3.73, "Si11–C160": 1.88, "Ge12–H159": 1.54, "Si11–H159": 3.33}, "stiff_vibrations_per_cm": [1446, 1448, 2051, 3018, 3101, 3109], "bonded_neighbours_Å": {"Si11": "C160 1.88, Si23 2.36, Si27 2.36, Ge12 2.45", "Ge12": "H159 1.54, Si28 2.39, Si24 2.39, Si11 2.45", "H159": "Ge12 1.54", "C160": "H162 1.09, H163 1.09, H161 1.09, Si11 1.88"}, "loewdin_charges_e": {"Si11": 0.4, "Ge12": 0.01, "H159": -0.02, "C160": -0.72, "mean of all atoms": 0.04}, "gap_eV": {"r²SCAN+rVV10": 1.98, "HSE06-D3(BJ)": 2.43}, "band_edges_from_the_vacuum_eV": {"r²SCAN+rVV10": {"highest_filled": -5.28, "lowest_empty": -3.31}, "HSE06-D3(BJ)": {"highest_filled": -5.54, "lowest_empty": -3.1}}, "dipole_e_Å": 0.32}, {"state": "the path's start", "is": "a minimum", "energy_eV": 0.91, "lengths_Å": {"C160–H159": 2.69, "Si11–C160": 1.87, "Ge12–H159": 1.82, "Si11–H159": 1.6}, "other_bonds_since_the_reactants": "Si11–Ge12 parted"}, {"state": "the saddle", "is": "a saddle", "energy_eV": 2.56, "lengths_Å": {"C160–H159": 1.42, "Si11–C160": 2.11, "Ge12–H159": 2.02, "Si11–H159": 1.67}, "angles_deg": {"Si11–C160–H159": 52, "Ge12–H159–C160": 172}, "imaginary_wavenumber_per_cm": 1201, "stiff_vibrations_per_cm": [1431, 1456, 1534, 3008, 3088, 3139], "bonded_neighbours_Å": {"Si11": "H159 1.67, C160 2.11, Si23 2.34, Si27 2.34, Ge12 2.52", "Ge12": "Si24 2.44, Si28 2.44, Si11 2.52", "H159": "Si11 1.67", "C160": "H163 1.09, H162 1.09, H161 1.10, Si11 2.11"}, "loewdin_charges_e": {"Si11": 0.37, "Ge12": -0.26, "H159": 0.2, "C160": -0.66, "mean of all atoms": 0.04}, "gap_eV": {"r²SCAN+rVV10": 1.79, "HSE06-D3(BJ)": 2.17}, "dipole_e_Å": 0.41}, {"state": "the path's end", "is": "a minimum", "energy_eV": 1.46, "lengths_Å": {"C160–H159": 1.09, "Si11–C160": 3.41, "Ge12–H159": 3.78, "Si11–H159": 2.88}, "bonded_neighbours_Å": {"Si11": "Si27 2.33, Si23 2.33, Ge12 2.41", "Ge12": "Si11 2.41, Si24 2.46, Si28 2.46", "H159": "C160 1.09", "C160": "H163 1.09, H162 1.09, H161 1.09, H159 1.09"}, "loewdin_charges_e": {"Si11": 0.28, "Ge12": -0.2, "H159": 0.2, "C160": -0.64, "mean of all atoms": 0.04}, "gap_eV": {"r²SCAN+rVV10": 1.32, "HSE06-D3(BJ)": 1.72}, "dipole_e_Å": 0.21}, {"state": "the surface after the step", "is": "a minimum", "bonded_neighbours_Å": {"Si11": "Si23 2.33, Si27 2.33, Ge12 2.40", "Ge12": "Si11 2.40, Si24 2.46, Si28 2.46"}, "loewdin_charges_e": {"Si11": 0.26, "Ge12": -0.19, "mean of all atoms": 0.04}, "gap_eV": {"r²SCAN+rVV10": 1.22, "HSE06-D3(BJ)": 1.63}, "band_edges_from_the_vacuum_eV": {"r²SCAN+rVV10": {"highest_filled": -5.27, "lowest_empty": -4.05}, "HSE06-D3(BJ)": {"highest_filled": -5.46, "lowest_empty": -3.83}}, "dipole_e_Å": 0.15}, {"state": "the leaving gas", "is": "a molecule of CH₄", "lengths_Å": {"C160–H159": 1.09}, "bonded_neighbours_Å": {"H159": "C160 1.09", "C160": "H159 1.09, H162 1.09, H161 1.09, H163 1.09"}, "loewdin_charges_e": {"H159": 0.21, "C160": -0.65, "mean of all atoms": 0.04}, "homo_lumo_gap_eV": {"r²SCAN+rVV10": 9.73, "HSE06-D3(BJ)": 10.18}}]}, "structures": {"about": "Positions in Å of the reacting groups and the atoms that hold them, with the vacuum along +z. The slab is periodic in its plane, so two bonded atoms may be printed a cell apart. The minima and saddles are r²SCAN+rVV10's.", "the path's start": "Si11 8.03 7.69 15.02; Ge12 11.38 7.69 15.40; Si23 7.78 5.74 13.75; Si24 11.44 5.82 13.80; Si27 7.78 9.64 13.75; Si28 11.44 9.55 13.80; H159 9.56 7.69 15.46; C160 7.16 7.69 16.69; H161 6.08 7.68 16.53; H162 7.43 6.80 17.27; H163 7.42 8.58 17.26", "the saddle": "Si11 8.53 7.69 14.75; Ge12 11.00 7.69 15.28; Si23 7.80 5.71 13.74; Si24 11.41 5.80 13.80; Si27 7.80 9.66 13.74; Si28 11.41 9.57 13.80; H159 9.24 7.68 16.27; C160 7.91 7.70 16.77; H161 6.85 7.65 16.48; H162 8.11 6.83 17.40; H163 8.06 8.63 17.33", "the path's end": "Si11 8.76 7.69 14.56; Ge12 11.03 7.69 15.36; Si23 7.79 5.73 13.75; Si24 11.42 5.82 13.81; Si27 7.79 9.64 13.75; Si28 11.42 9.56 13.81; H159 7.77 7.67 17.26; C160 6.68 7.70 17.25; H161 6.30 7.62 16.23; H162 6.30 6.86 17.84; H163 6.34 8.64 17.69"}, "notes_on_the_results": {"doubts": ["As relaxed, the path's start differs from the surface as it was built and described: it has gained 1 Si–H bond and has lost 1 Si–Ge bond.", "The path's start lies 0.91 eV above the surface before the step. No path up to it was converged, so a higher saddle may lie there.", "By the path's start, Si11–Ge12 parted too. The equation doesn't show that, and the energies include it."]}, "run_times": ["relaxations with the learned potential PET-MAD and D3(BJ) (163 atoms): 31 s on 8 vCPUs (AMD EPYC).", "search for the step's paths with the learned potential PET-MAD and D3(BJ) (163 atoms): 9,498 s on 16 vCPUs (AMD EPYC).", "r²SCAN+rVV10 relaxation in our DFT code, with the learned potential PET-MAD choosing the steps, 4 runs (158 to 163 atoms): 69 to 106 s each on 16 vCPUs (AMD EPYC, Intel Xeon).", "r²SCAN+rVV10 single point in our DFT code, with a search for lower electronic states, 8 runs (158 to 163 atoms): 88 to 284 s each on 16 vCPUs (AMD EPYC).", "r²SCAN+rVV10 search for saddles and their ends in our DFT code, with the learned potential PET-MAD choosing the steps (163 atoms): 1,334 s on 16 vCPUs (AMD EPYC).", "r²SCAN+rVV10 relaxation of a molecule in our DFT code, with the learned potential PET-MAD choosing the steps (5 atoms): 18 s on 8 vCPUs (Intel Xeon).", "r²SCAN+rVV10 single point of a molecule in our DFT code, with a search for lower electronic states (5 atoms): 36 s on 8 vCPUs (AMD EPYC).", "rev-vdW-DF2 single point of a molecule in our DFT code, with a search for lower electronic states (5 atoms): 20 s on 8 vCPUs (Intel Xeon).", "RPBE single point of a molecule in our DFT code, with a search for lower electronic states (5 atoms): 11 s on 8 vCPUs (Intel Xeon).", "HSE06-D3(BJ) single point of a molecule in our DFT code, with a search for lower electronic states (5 atoms): 21 s on 8 vCPUs (AMD EPYC).", "ωB97M-V single point of a molecule in our DFT code, with a search for lower electronic states (5 atoms): 87 s on 8 vCPUs (Intel Xeon).", "rev-vdW-DF2 single point in our DFT code, with a search for lower electronic states (163 atoms): 87 s on 16 vCPUs (AMD EPYC).", "RPBE single point in our DFT code, with a search for lower electronic states (163 atoms): 76 s on 16 vCPUs (AMD EPYC).", "HSE06-D3(BJ) single point in our DFT code, with a search for lower electronic states (163 atoms): 25 s on one H200.", "ωB97M-V single point in our DFT code, with a search for lower electronic states (163 atoms): 65 s on one H200.", "rev-vdW-DF2 single points on 3 structures in our DFT code, with a search for lower electronic states (163 atoms): 313 s on 16 vCPUs (AMD EPYC).", "RPBE single points on 3 structures in our DFT code, with a search for lower electronic states (163 atoms): 248 s on 16 vCPUs (AMD EPYC).", "HSE06-D3(BJ) single points on 3 structures in our DFT code, with a search for lower electronic states (163 atoms): 56 s on one H200.", "ωB97M-V single points on 3 structures in our DFT code, with a search for lower electronic states (163 atoms): 198 s on one H200.", "r²SCAN+rVV10 force constants by finite differences in our DFT code, 4 runs (158 to 163 atoms): 559 to 1,706 s each on 16 vCPUs (AMD EPYC, Intel Xeon).", "r²SCAN+rVV10 force constants by finite differences in our DFT code (5 atoms): 119 s on 8 vCPUs (AMD EPYC).", "single points of a molecule or a capped cluster in HSE06-D3(BJ), ωB97M-V, r²SCAN+rVV10, in a triple-zeta basis, in our DFT code, 5 runs (5 to 26 atoms): 7 to 62 s each on 8 vCPUs (AMD EPYC).", "CCSD(T) of a molecule or a capped cluster in a triple-zeta basis, with MP2 in a quadruple-zeta one, in our DFT code, 4 runs (21 to 26 atoms): 99 to 285 s each on 32 vCPUs (AMD EPYC, Intel Xeon).", "CCSD(T) of a molecule or a capped cluster in a triple-zeta basis, with MP2 in a quadruple-zeta one, in our DFT code (5 atoms): 6 s on 8 vCPUs (AMD EPYC)."]}